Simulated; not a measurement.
{"step": "Mo(CO)3* → Mo(CO)2* + CO*", "face": "Mo(110)", "about": "Part of a network of reactions for the thermal atomic layer deposition of Mo on itself. The slab was cut from the crystal at rev-vdW-DF2's lattice (a = 3.149 Å), and is 6.7 Å thick, with its lowest 50% of atoms held. In rev-vdW-DF2's tests of this slab with Cl, CO and an adatom, a finer k-mesh than the energies' moved an energy of adsorption by up to 0.03 eV (1.5%), a wider cell (where the site was the same) by 0.02 eV (0.8%), and more held layers by 0.02 eV (0.9%), where the percentages are of those energies' mean size. ", "method": "Plane-wave PAW DFT in our DFT code. rev-vdW-DF2 made the structures and vibrations, from starts that learned potentials proposed, and r²SCAN+rVV10, optB88-vdW and RPBE are single points on those structures. optB88-vdW is close kin to rev-vdW-DF2, so their agreement shows little, and RPBE has no dispersion, so it binds large fragments too weakly. A star marks what is adsorbed. Each fragment is alone in its cell on a clean face, where a film that grows is crowded and rough. Energies are electronic, with no zero-point energy unless they say so. The slab is Mo64, with its lowest 32 atoms held, in a cell of 1.12 nm² by 22.5 Å, with a dipole correction. Its k-mesh is 2×2 shifted for structures and 3×3 for energies, which are extrapolated from a Gaussian smearing of 0.2 eV. Each energy had a search for lower electronic states. rev-vdW-DF2's also tested for a magnet, and the other methods have spin only where it found one. Wavenumbers are with the slab held still, so by the reduced mass the stretch of a bond to one of its atoms is too low, by up to about half where that atom is much the lighter. Reactants and products are each at their lowest found, and apart, from runs that aren't among those timed here. Atoms count as bonded within 1.22 times the sum of their covalent radii plus 0.1 Å, and hollows of different stacking aren't told apart.", "search": "The learned potential PET-MAD began 18 scans and 40 guesses with the bonds half made, and refined the lowest, which it also tried at 24 other places. Another learned potential climbed from 32 copies of the lowest tops. DFT tried 3 of the lowest paths, and a lower one may exist. Moves between sites and conformers are taken to be faster than the step. One calculator jumped between all these structures, which is the likely cause of any warning on its trajectory's energy.", "known_errors": ["Against 15 barriers of small molecules on Ru, Rh, Ir and NiAl, derived from measurements (three are those of functionals that match molecular beams, one of them RPBE), the mean absolute error was 0.41 eV (46% of the mean size) in rev-vdW-DF2, 0.50 (55%) in r²SCAN+rVV10, 0.35 (39%) in optB88-vdW and 0.16 (18%) in RPBE. On average rev-vdW-DF2 put the 7 from the gas 0.56 eV (77%) too low, the 5 splittings on the surface 0.29 eV (31%) too low and the 3 recombinations 0.28 eV (22%) too high. In rev-vdW-DF2, 29 differences between them of over 0.2 eV (0.87 on average) were 58% off, and 86% had the right sign. So rev-vdW-DF2 missed our pass mark (0.2 eV and 25%, with differences under 50% off and 85% right in sign). RPBE met it. Trends between faces are barely tested. No measured case had a halogen, a precursor or a large ligand, or was on Mo or a silicide.", "In all 26 whole reactions that were checked against tabulated enthalpies (of metal halides, carbonyls and RuO₄), all four methods put the way from the gaseous precursor to the film too far uphill, by a mean 1.6 to 1.9 eV a molecule (47% to 57% of the mean size). Their spread doesn't show this error, and how it's shared among the steps is unknown.", "A random 162 steps were searched again on PET-MAD alone, about three times as hard and from another seed. In rev-vdW-DF2 its top was over 0.1 eV lower (about 14% of a typical barrier) in 24, and that much higher in 11. Only 10 of the lower ones were converged saddles that lead to the products, and those were at most 0.5 eV lower.", "As a test of the program alone, VASP made r²SCAN+rVV10 single points on the same structures for 1099 steps of smaller fragments without spin. Its barriers differed from our DFT code's by a mean 0.004 eV (0.6% of their mean size), and by at most 0.03."], "outcome": "The top is a saddle that was converged on DFT's forces, with a negative curvature along its mode. DFT relaxations from its two sides gave the structures before and after it. Those could stop at 0.05 eV/Å, so either may be a shelf and no true minimum.", "top_above_the_reactants_eV": {"rev-vdW-DF2": 0.42, "r²SCAN+rVV10": 0.45, "optB88-vdW": 0.38, "RPBE": 0.29, "range": "0.16 eV, 42% of their mean size (0.07 eV without RPBE)"}, "reaction_energy_eV": {"rev-vdW-DF2": 0.35, "r²SCAN+rVV10": 0.37, "optB88-vdW": 0.32, "RPBE": 0.21, "range": "0.16 eV, 51% of their mean size (0.05 eV without RPBE)", "signs": "agree"}, "rates": {"about": "By transition-state theory, at kT/h over the highest in free energy of the top and the two sides, with no tunnelling, diffusion or count of equivalent paths. Where two fragments meet, a constant is per site, and is to be multiplied by both coverages. The adsorbate's atoms vibrate harmonically on a rigid slab, with imaginary modes and those under 50 cm⁻¹ raised to that, which understates the entropy of what is loosely bound.", "°C": [200, 300, 400], "forward": {"rev-vdW-DF2_zero_point_change_to_the_top_eV": -0.01, "rev-vdW-DF2_prefactor_over_the_top_at_300_°C_per_s": "1.5e+13", "log10_rate_constant_per_s": {"rev-vdW-DF2": [8.8, 9.6, 10.2], "r²SCAN+rVV10": [8.4, 9.3, 9.9], "optB88-vdW": [9.2, 9.9, 10.4], "RPBE": [10.2, 10.7, 11.1], "range": [1.8, 1.4, 1.2], "range_without_RPBE": [0.8, 0.6, 0.5]}}, "backward": {"rev-vdW-DF2_zero_point_change_to_the_top_eV": -0.01, "rev-vdW-DF2_prefactor_over_the_top_at_300_°C_per_s": "6.0e+12", "log10_rate_constant_per_s": {"rev-vdW-DF2": [12.2, 12.3, 12.4], "r²SCAN+rVV10": [12.0, 12.2, 12.3], "optB88-vdW": [12.3, 12.4, 12.5], "RPBE": [12.0, 12.2, 12.3], "range": [0.3, 0.2, 0.2], "range_without_RPBE": [0.3, 0.2, 0.2]}}}, "in_rev-vdW-DF2": {"apart": {"Mo(CO)3*": "Mo to 4 Mo; C to 3 Mo (×3); O to 1 Mo; O to 2 Mo", "Mo(CO)2*": "Mo to 4 Mo; C to 3 Mo (×2); O to 1 Mo (×2)", "CO*": "C to 2 Mo; O to 1 Mo"}, "along_the_path": {"before": {"eV_against_the_top_on_the_structures_mesh": -0.34, "parting_Mo1–C4_Å": 2.08, "bonded": "Mo to 4 Mo; C to 3 Mo (×3); O to 1 Mo (×2)"}, "top": {"eV_against_the_top_on_the_structures_mesh": 0.0, "parting_Mo1–C4_Å": 2.82, "bonded": "Mo to 4 Mo; C to 3 Mo (×3); O to 1 Mo (×2)"}, "after": {"eV_against_the_top_on_the_structures_mesh": -0.06, "parting_Mo1–C4_Å": 3.36, "bonded": "Mo to 4 Mo; C to 3 Mo (×3); O to 1 Mo (×2)"}}, "at_the_top": {"bonds_to_the_slab_Å": {"Mo1–Mo(s)": [2.51, 2.54, 2.93, 2.97], "C2–Mo(s)": [2.05, 2.29, 2.39], "C4–Mo(s)": [2.01, 2.25, 2.68], "O5–Mo(s)": [2.34], "C6–Mo(s)": [2.26, 2.37, 2.44], "O7–Mo(s)": [2.13]}, "own_bonds_Å": {"Mo1–C2": 2.5, "Mo1–O3": 2.08, "C2–O3": 1.3, "C4–O5": 1.24, "Mo1–C6": 2.03, "C6–O7": 1.28}, "bader_charge_e": -2.39, "bader_charges_e": {"Mo1": 0.74, "C2": -0.04, "O3": -1.09, "C4": 0.19, "O5": -1.11, "C6": 0.02, "O7": -1.09}, "work_function_eV": {"clean": 4.84, "with_it": 4.96}, "d_band_centre_of_the_bonded_atoms_when_clean_eV": -0.21, "largest_move_of_a_slab_atom_Å": 0.2, "wavenumbers_cm-1": "103i 102 115 116 139 159 202 213 233 277 304 355 368 383 415 423 443 482 1226 1300 1491", "structure_Å": "Mo1 0.00 0.00 1.98; C2 -2.44 -0.33 1.54; O3 -1.94 -0.09 2.71; C4 1.03 -2.59 1.54; O5 0.57 -3.46 2.29; C6 1.97 0.43 1.77; O7 3.11 0.78 2.23; Mo(s) -0.90 -1.34 0.02; Mo(s) -1.85 1.30 0.05; Mo(s) 1.82 -1.38 0.15; Mo(s) 0.85 1.30 0.01; Mo(s) -3.58 -1.29 0.12; Mo(s) -0.06 -3.90 0.09; Mo(s) 2.78 -3.93 0.02; Mo(s) 3.56 1.22 0.19"}}, "run_times": ["a search for a fragment's poses with the learned potential PET-MAD (71 atoms): 221 s on 16 vCPUs (AMD EPYC).", "a search for a step's saddles with the learned potential PET-MAD (71 atoms): 496 s on 16 vCPUs (AMD EPYC).", "rev-vdW-DF2 search for a saddle and its ends in our DFT code, with the learned potential PET-MAD choosing the steps, 2 runs (71 atoms): 156 to 770 s each on 16 vCPUs (AMD EPYC).", "rev-vdW-DF2 relaxation of a slab in our DFT code (64 atoms): 29 s on 16 vCPUs (AMD EPYC).", "rev-vdW-DF2 single point on a slab in our DFT code, with a search for lower electronic states, 3 runs (64 to 71 atoms): 19 to 242 s each on 16 vCPUs (AMD EPYC).", "r²SCAN+rVV10 single point on a slab in our DFT code, with a search for lower electronic states, 2 runs (64 to 71 atoms): 106 to 123 s each on 16 vCPUs (AMD EPYC).", "optB88-vdW single point on a slab in our DFT code, with a search for lower electronic states, 2 runs (64 to 71 atoms): 37 to 48 s each on 16 vCPUs (AMD EPYC).", "RPBE single point on a slab in our DFT code, with a search for lower electronic states, 2 runs (64 to 71 atoms): 32 to 41 s each on 16 vCPUs (AMD EPYC).", "searches for saddles and their ends with a learned potential, and not DFT (71 atoms): 21 s on one shared H100.", "rev-vdW-DF2 force constants of an adsorbate by finite differences in our DFT code, 2 runs (71 atoms): 221 to 281 s each on 16 vCPUs (AMD EPYC)."]}